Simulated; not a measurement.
{"film": "amorphous InGaZnO₄", "defect": "one H in an oxygen vacancy", "method": "Plane-wave PAW DFT in VASP 6.6.1, with the potentials In_d, Ga_d_GW, Zn, O and H, at 450 eV, in a periodic amorphous cell of about 72 metal atoms, made self-consistent at the one k-point (¼, ¼, ¼). Each run begins with a rough one in PBEsol, which in a charged cell gives a BRMIX warning, as it starts from neutral atoms. Every run is a single point at a structure that r²SCAN relaxed in our DFT code, in a cell that a learned potential had quenched. A defect's structure is a minimum from a search about one site. It needn't be the lowest there, nor its charge the stable one. The cell has one defect for about 100 O, and a uniform background cancels any charge. Its O are matched to the perfect film's by the least movement, which also names any vacant site, and a distance from the defect is from the nearest of that site and its H. r²SCAN and LAK are meta-GGAs, and HSE06 is a screened hybrid. A shift is a core electron's binding energy, as XPS sees it, less its element's mean in the perfect cell. An initial-state shift has no hole, and is that of the depth of r²SCAN's 1s level, for the metals too. A shift with the hole comes from the cost in total energy of taking an electron from one atom's O 1s, In 3d, Ga 2p or Zn 2p shell and out of the cell, while the valence electrons relax, without spin, and the atoms and the other core electrons are held. That cost less the 1s level's depth is set against its mean over eight O, or two atoms of that metal, drawn at random from the perfect cell, and the difference is added to the initial-state shift. A defect's cell is aligned with the perfect one on the levels of the half of the atoms that lie furthest from the defect. The atoms described are any hydroxyl's O, the nearest metal to any H on metal and, where electrons are trapped, the nearby metal or pair of metals whose spheres gain most s electrons in r²SCAN. Beside an H, those must also match the metals that hold the electrons in our DFT code. If that leaves no O or no metal, the most changed one is added, which is that within 4 Å whose 1s level the defect moves most, up or down. In, Ga and Zn count as bonded to O within 2.65, 2.35 and 2.5 Å, and to H within 2.45, 2.2 and 2.25, and H to O within 1.3.", "film's_making": "The film is modelled by 8 cubic, periodic and stoichiometric cells of 168 atoms, with no surface and no hydrogen of their own. A learned potential cooled each from a melt, at 10 K/ps from 1,900 to 700 K, at no pressure. r²SCAN relaxed the cells to zero pressure, though a cube keeps a shear stress of about 1 GPa, and aged them: it put a vacancy (neutral, and +2) or a proton at each O, or a hydride beside each metal atom, relaxed, undid that and relaxed again, and kept any form that was over 0.04 eV lower with no O–O or metal–metal bond. A wider search can still find lower ones. A sputtered or ALD film isn't made so, and its structure may differ.", "known_errors": "An initial-state shift can have the wrong sign beside a defect: in our first 450 or so defects, r²SCAN's hole added 0.4 to 1.0 eV at a hydroxyl, and took 0.3 to 1.0 eV from a metal with trapped electrons, 0.2 ± 0.1 from a hydride's metal and 0.1 ± 0.2 from an O beside a vacancy. Beside a charged defect that was alone, with no free carriers, the shifts would be roughly 0.2 eV higher for each positive charge and lower for each negative one, which can be 100% of them, and that isn't added. The few drawn atoms leave the zero of the shifts with a hole unsure by about 0.04 eV, or 8% of a shift of 0.5 eV. In five defects' cells, a cutoff of 600 eV or four k-points moved r²SCAN's shifts by at most 0.01 eV, or 2% of their mean size. Between gases, such shifts were within about 5% of those of PySCF with all electrons, though each metal had only two or three gases. No larger cell was tried, and no second code has repeated a film.", "lab_check": "Against hydroxyls' measured O 1s shifts in eight crystalline hydroxides and oxyhydroxides, r²SCAN's were 14% (0.16 eV) off on average, mostly too small, which passes our bar of 25%. LAK's and HSE06's were 12% off. In amorphous InGaZnO₄, ZnGa₂O₄ and ZnAl₂O₄, seven separations of O 1s from a metal's line, less the same in that metal's own oxide, were 92% (0.23 eV) off in r²SCAN, which misses that bar, though the sources themselves scatter by 0.1 to 0.3 eV. The shifts of metal–metal bonds in GaSe and InSe had the right sign and were 33% too small, but are too few for a test. No shift at a vacancy or a hydride was checked.", "series": "XPS shifts: single H atoms in oxygen vacancies in amorphous InGaZnO₄", "cell": {"name": "cell 3, site 99, from a later search", "atoms_with_no_defect": "In24 Ga24 Zn24 O96", "side_Å": 12.92, "film's_density_g/cm³": 5.84}, "charge": "−1", "hydrogen_is": "H on metal", "metals_about_the_vacant_site_in_the_perfect_film": "InZn2", "atoms_within_4_Å_of_the_defect_or_described_below,_by_their_numbers_in_this_cell,_xyz_in_Å": "the vacant site: -0.53 -2.23 1.40; H 167: 0.00 0.00 0.00; Zn 65: -1.08 -2.61 2.42; Zn 54: -0.60 -0.21 -1.61; In 2: 0.76 -0.31 1.56; Zn 53: -1.59 -2.70 0.00; O 161: 0.61 1.45 -1.79; O 85: 0.12 -4.09 2.89; O 138: -2.24 -0.86 -0.61; O 76: -1.25 0.31 2.22; O 153: 0.96 -1.55 -1.93; O 74: 2.58 -0.55 0.42; In 14: 2.31 0.08 -1.58; O 119: 1.61 1.71 1.56; Zn 56: 1.04 2.66 -0.19; Ga 36: 0.07 -5.05 1.32; Ga 34: -2.67 -0.29 1.09; O 159: 1.52 -1.20 3.24; O 97: -2.21 -1.81 3.91; O 75: -0.82 -3.55 -1.54; O 140: 1.47 -4.61 0.18; O 135: -0.88 3.27 0.05; O 82: -3.37 -3.58 0.02; Zn 57: 1.74 -3.11 -1.07; In 10: 1.79 -3.32 3.76; O 111: -1.72 -5.56 1.03; O 105: -4.09 -1.28 1.74; O 89: -1.54 -0.70 -3.30; In 20: -1.85 2.51 2.05; O 90: -3.31 1.45 1.05; Zn 69: -1.65 0.08 4.15; O 155: 3.24 1.86 -0.91; Ga 38: -3.39 -4.88 1.27; Ga 29: -3.97 -2.17 3.34; O 106: -3.71 -4.07 2.94", "about_this_form": ["A wider search in r²SCAN has since found a lower form at this site and charge.", "Its H is bonded as at charge +1, and metals nearby trap the two further electrons. Except in Ga-rich films with no In, such forms nearly always lie over their site's form at +1 in HSE06, even with the Fermi level at the conduction edge."], "atoms": [{"line": "O 1s of atom 161", "is": "the most changed O within 4 Å", "neighbours_(and_how_many_O_each_metal_has)": "Ga at 1.86 Å (4 O), Zn at 2.05 Å (5 O), Zn at 2.06 Å (4 O), In at 2.20 Å (5 O)", "from_the_defect_Å": 2.38, "in_the_perfect_film": "Ga at 1.90 Å (4 O), Zn at 1.96 Å (4 O), Zn at 2.03 Å (5 O), In at 2.23 Å (5 O)", "moved_from_there_Å": 0.09, "initial-state_shift_in_r²SCAN_eV": 0.36, "of_which_the_change_from_the_perfect_film_eV": -0.3, "shift_with_the_hole_eV": {"r²SCAN": 0.26, "LAK": 0.23, "HSE06": 0.26}}, {"line": "Zn 2p of atom 54", "is": "the nearest metal to an H on metal", "neighbours": "O at 1.99, 2.03, 2.06 and 2.08 Å; H at 1.73 Å; nearest metal In at 2.93 Å", "from_the_defect_Å": 1.73, "in_the_perfect_film": "O at 1.95, 1.96, 1.96 and 2.02 Å; nearest metal In at 2.97 Å", "moved_from_there_Å": 0.18, "initial-state_shift_in_r²SCAN_eV": 0.13, "of_which_the_change_from_the_perfect_film_eV": 0.02, "shift_with_the_hole_eV": {"r²SCAN": -0.11, "LAK": -0.11, "HSE06": -0.15}}, {"line": "Zn 2p of atom 65", "is": "a metal with a share of the trapped electrons", "neighbours": "O at 1.97 and 2.03 Å; nearest metal Zn at 2.47 Å", "from_the_defect_Å": 1.23, "in_the_perfect_film": "O at 1.98, 2.02, 2.04, 2.10 and 2.27 Å; nearest metal In at 2.89 Å", "moved_from_there_Å": 1.14, "s_electrons_gained_in_r²SCAN": 0.18, "initial-state_shift_in_r²SCAN_eV": 1.17, "of_which_the_change_from_the_perfect_film_eV": 1.2, "shift_with_the_hole_eV": {"r²SCAN": 0.46, "LAK": 0.5, "HSE06": 0.4}}, {"line": "Zn 2p of atom 53", "is": "a metal with a share of the trapped electrons", "neighbours": "O at 1.92, 1.99 and 2.04 Å; nearest metal Zn at 2.47 Å", "from_the_defect_Å": 1.81, "in_the_perfect_film": "O at 1.91, 1.93, 1.96 and 2.03 Å; nearest metal Ga at 2.92 Å", "moved_from_there_Å": 0.19, "s_electrons_gained_in_r²SCAN": 0.07, "initial-state_shift_in_r²SCAN_eV": 0.33, "of_which_the_change_from_the_perfect_film_eV": 0.74, "shift_with_the_hole_eV": {"r²SCAN": -0.41, "LAK": -0.43, "HSE06": -0.48}}], "other_atoms_within_4_Å": {"columns": "the atom (and its neighbours), its distance from the defect in Å, its initial-state shift in r²SCAN, and the change in that from the perfect film, in eV", "rows": ["In 2 (4 O and 1 H, was 5 O) 1.77 0.06 -0.06", "O 85 (InGaZn) 2.47 0.15 0.19", "O 138 (InGaZn2) 2.48 -0.05 -0.27", "O 76 (In2GaZn) 2.57 0.23 -0.18", "O 153 (In2Zn2) 2.65 -0.36 -0.08", "O 74 (In4) 2.67 -0.28 -0.28", "In 14 (5 O) 2.80 -0.11 -0.07", "O 119 (In2GaZn) 2.82 0.37 -0.11", "Zn 56 (5 O) 2.86 -0.15 -0.02", "Ga 36 (4 O) 2.88 0.17 0.16", "Ga 34 (4 O) 2.90 0.10 -0.03", "O 159 (In3, was In3Zn) 2.94 -0.37 -0.05", "O 97 (InGaZn2) 3.06 0.63 0.09", "O 75 (InGaZn, was InGaZn2) 3.23 -0.41 -0.18", "O 140 (InGaZn) 3.33 0.13 0.10", "O 135 (In3Zn) 3.39 0.12 0.00", "O 82 (Ga2Zn) 3.43 -0.20 -0.16", "Zn 57 (4 O, was 5 O) 3.46 0.14 0.11", "In 10 (6 O, was 5 O) 3.49 0.05 -0.02", "O 111 (InGa2) 3.55 0.15 -0.02", "O 105 (Ga2Zn) 3.70 0.06 -0.06", "O 89 (In2Zn2) 3.71 -0.25 -0.01", "In 20 (6 O) 3.73 0.11 0.06", "O 90 (InGa2) 3.76 -0.14 -0.01", "Zn 69 (4 O) 3.77 0.01 -0.04", "O 155 (In2Zn2) 3.85 -0.36 -0.02", "Ga 38 (4 O) 3.90 0.38 0.00", "Ga 29 (4 O) 3.95 0.46 0.07", "O 106 (Ga3) 3.98 0.88 -0.02"]}, "initial-state_shifts_in_r²SCAN_of_the_cell's_95_O": {"mean_change_from_the_perfect_film_of_the_19_within_4_Å_eV": -0.07, "greatest_eV": {"here": 1.08, "at_the_same_sites_in_the_perfect_film": 1.0}, "number_over_+0.8_eV": {"here": 2, "at_the_same_sites_in_the_perfect_film": 2}}, "rough_addition_to_the_shifts_beside_the_defect_if_it_were_alone,_with_no_background_or_free_carriers,_as_a_point_charge_in_the_film's_calculated_static_permittivity_eV": -0.2, "mean_seconds_for_one_hole_on_16_vCPUs,_with_the_last_two_starting_from_r²SCAN's_orbitals": {"the start in PBEsol": 216, "r²SCAN": 344, "LAK": 366, "HSE06": 2576}, "run_times": ["r²SCAN ground state, with core levels and field gradients, in VASP, 2 runs (168 atoms): 440 to 732 s each on 16 vCPUs (AMD EPYC).", "single points with a core hole in r²SCAN, then LAK, then HSE06, in VASP, 4 runs (168 atoms): 2,848 to 5,012 s each on 16 vCPUs (AMD EPYC, Intel Xeon).", "LAK ground state, with core levels and field gradients, in VASP (168 atoms): 747 s on 16 vCPUs (Intel Xeon).", "HSE06 ground state, with core levels and field gradients, in VASP (168 atoms): 3,392 s on 16 vCPUs (AMD EPYC)."]}